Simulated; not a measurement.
{"formula": "CrNb2O6", "space_group": "C2/c", "property": "effective masses", "method": {"name": "r²SCAN+U without spin–orbit coupling or phonons, as the bare bands' conductivity masses, averaged over each edge's carriers at 300 K", "program": "The DFT code and BoltzTraP2 26.3.1"}, "notes": ["A carrier's mass is the harmonic mean over directions.", "The distance to the next band is the least at one k-point, among the states within 0.1 eV of the edge.", "The masses are averaged over magnetic domains.", "The moments are held in their order, which a real crystal may have lost at 300 K. Another order, even of nearly the same energy, can halve or double a heavy mass.", "Values are capped at 50 mₑ. A heavier mass is only rough, and the interpolation's noise can make it far too light.", "These masses can depend strongly on the U, and with the same U two codes differed by a quarter in one of our tests. Real carriers in such a crystal may hop as small polarons, which are left out.", "The remaining notes are on the crystal's structure and ground state.", "In our tests on oxides, the gap in r²SCAN with a U missed measured ones by 0.5 eV on average, and was about as often too wide as too narrow.", "r²SCAN+U can choose the wrong magnetic order, or give one to a crystal that really has none."], "caution": "Some of these results are doubtful; see the notes after them.", "structure": {"cell": {"a": 17.575, "b": 4.744, "c": 5.741, "beta": 99.62}, "sites": [["Cr", "4e", 0, 0.004, 0.25], ["Nb", "8f", 0.1712, 0.249, 0.6391], ["O", "8f", 0.0776, 0.0493, 0.5381], ["O", "8f", 0.1403, 0.4801, 0.8587], ["O", "8f", 0.2231, 0.0411, 0.3514]], "relaxed_in": "r²SCAN+U (U = 1 eV on Cr)", "starting_structure": "a calculated one from the Open Quantum Materials Database"}, "values": {"electron_mass_mₑ": 1.8, "electron_masses_by_direction_mₑ": {"at 3° from the normal to the ab plane": 1.2, "along b": 1.9, "at 3° from a": 3.3}, "electron_density_of_states_mass_mₑ": 3.7, "effective_density_of_conduction_states_at_300_K_per_cm3": 1.8e+20, "distance_to_the_next_conduction_band_of_its_spin_eV": 0.01, "hole_mass_mₑ": 43, "hole_masses_by_direction_mₑ": {"normal to the ab plane": 24, "along b": "over 50", "along a": "over 50"}, "hole_density_of_states_mass_mₑ": 23, "effective_density_of_valence_states_at_300_K_per_cm3": 2.8e+21, "distance_to_the_next_valence_band_of_its_spin_eV": 0.0}, "ground_state": {"method": "r²SCAN+U", "program": "dft", "energy_above_hull_meV_per_atom": 50, "magnetic_order": "antiferromagnetic"}, "notes_on_the_results": {"notes": ["Holes: 23.7 mₑ normal to the ab plane, 71 along b and 79 along a, with a harmonic mean of 43.5. Their density-of-states mass, with all bands and valleys, is 23.1 mₑ. At the edge's own wavevector, the next band of its spin lies 0.05 eV lower. Among the states within 0.1 eV of the edge, that vertical distance falls to zero.", "The magnetic cell is twice as large as the crystal's primitive cell. That folds the bands, so the next band can be the same one, brought from another wavevector.", "A check of the slopes at some points suggests that the interpolation makes the holes about 9% too heavy.", "The remaining notes are on the crystal's structure and ground state.", "Another structure of this formula, one built by analogy with a form of CrTa₂O₆, in space group P4_2/mnm, lies 46 meV per atom below the crystal."], "on_the_method": {"known_error": "We have no test on magnets or on bands as narrow as its holes', whose masses depend strongly on the functional and the U, and whose real carriers often hop as small polarons."}}, "run_times": {"this_property": ["r²SCAN+U single point with band energies, 6 runs (36 atoms, 96 k-points, spin-polarised): from 38 s (bands at 2 k-points) to 2.8 min (bands at 320 k-points) on 16 vCPUs (AMD EPYC), summing to 11 min.", "BoltzTraP2, band interpolation and Boltzmann transport (36 atoms, 26 bands, 585 irreducible k-points): 9 s on 4 vCPUs (AMD EPYC).", "Together these used 3.0 vCPU-hours."]}}